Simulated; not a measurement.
{"material": "amorphous SiO₂/largely crystalline HfO₂ with an oxide layer of 75% Ti and 25% Ta", "family": "dipole layers between amorphous silica and largely crystalline hafnia", "design": {"dopant": "Ti", "codopant": "Ta", "share": 25}, "added_cations_1e14_per_cm2": {"Ta": 1.81, "Ti": 5.44}, "method": "Learned potentials made this structure. NEP89 quenched the two films, and PET-MAD relaxed them, and then, with every mass set to 25 u, melted the middle of the stack at 5000 K, held it at 3200 K for 4.5 ps, cooled it to 1400 K in 9 ps and then to 100 K, and relaxed it. r²SCAN at 500 eV (PAW, Γ point, dipole correction) then relaxed it for up to 12 steps, towards 0.12 eV/Å. Atoms tagged 0 stayed where the potentials put them, and those tagged 2 moved as one body. The undoped stacks' and crystalline oxides' values were calculated beforehand in the DFT code, with the same PAW files. A threshold shift is the vacuum step of a blank, which is the same stack with a layer of HfO₂, less this stack's.", "check_against_measurements": "This method missed its check: for six elements, differences between mean shifts were 0.32 V off, where 0.25 was allowed and predicting no change gives 0.44. That supports a large change's direction, and not its size. The other quantities are unchecked. Measured with Ti alone, in other stacks: about +0.25 V for 1 nm of its oxide (Maeng et al., Applied Physics Letters 96, 082905, 2010).", "limits": "There is no silicon channel, gate metal or fixed charge, and the layer was put at the interface by hand. The potentials have no explicit long-range electrostatics. PET-MAD's energies favour large dipoles more than r²SCAN's do, so it probably exaggerates differences between layers. The slab's free faces can set its gap. The melt's height is fixed by an assumed volume for each oxide, which the added thickness mostly repeats.", "note": "This is one small glass. Its step scatters from glass to glass by 0.6 to 1.2 V, depending on the layer, so only the mean of many is a prediction. A state's shares are as the DFT code divides it among the atoms, and another division would give other shares.", "zero_of_the_shifts": "The blank only adds HfO₂ to HfO₂, which should shift nothing, yet its vacuum step lies 0.26 ± 0.05 V from that of the stack with no layer, for an unknown cause. So the zero of these shifts is unsure by about that much, and those from the blank were mostly more negative than the measured ones.", "threshold_shift_of_all_cells_V": {"mean": -0.002, "standard_error": 0.066, "cells": 128, "mean_from_the_stack_with_no_layer": 0.263}, "r2SCAN": {"vacuum_step_hafnia_less_silica_eV": -1.597, "slab_gap_eV": 3.201, "highest_filled_state_shares": {"Si": 0.0, "O": 0.94, "Hf": 0.06, "Ta": 0.0, "Ti": 0.0}, "lowest_empty_state_shares": {"Si": 0.01, "O": 0.22, "Hf": 0.02, "Ta": 0.01, "Ti": 0.75}, "threshold_shift_V": -0.198, "largest_force_left_eV_per_angstrom": 0.174, "dopants": {"Ta": {"effective_coordination_number": 4.77, "oxygen_bond_angstrom": 1.92, "share_of_its_oxygens_on_Si": 0.44, "share_of_its_oxygens_on_Hf": 0.44}, "Ti": {"effective_coordination_number": 4.58, "oxygen_bond_angstrom": 1.883, "share_of_its_oxygens_on_Si": 0.29, "share_of_its_oxygens_on_Hf": 0.62}}, "Si_O_Si_bridges": 42, "oxygens_on_one_Si": 12, "O_O_bonds": 0}, "structure_from_the_learned_potentials": {"cell_angstrom": [10.5, 10.5, 29.0], "elements": "Si O O Si O O Si O O O O O O O O O O O Si Si O Si O O O O Si Si O O Si O O Si Si O Si O Si Si O O O O Si Si O O O O O O O Si Si O O O Si Si Si O O Si O O O Si O O O Si O O O O Hf O O O O Hf O O O O Hf O O O O O O Hf O Hf O O Hf O O O O Hf Hf Hf Hf Hf O Hf Hf Hf Hf O Hf Hf Hf O Hf O O O O Hf O Hf O O O O O O O O O O Hf O O Hf O Hf O O O O Ta O O O O O O O Ti O O Ti O O O O Ti O Ti O Ti Ta Ti", "tags": "0010011010001101100100001001101110110010011110000110110111001001011101011112112111121122221212222122122211212111212211221112211122121222112221121111111111111111111111111", "positions_angstrom": [[9.808, 4.388, 6.003], [6.827, 3.411, 7.796], [8.565, 7.599, 9.781], [0.954, 9.727, 6.45], [6.502, 7.398, 5.454], [5.058, 6.904, 9.821], [2.934, 4.472, 9.11], [2.878, 5.903, 8.358], [6.331, 0.615, 12.315], [0.759, 0.532, 5.464], [5.803, 4.938, 6.006], [9.678, 7.114, 7.458], [4.891, 5.764, 12.173], [0.791, 1.115, 10.944], [9.866, 4.404, 7.617], [2.997, 8.273, 9.288], [8.606, 1.716, 11.716], [4.779, 7.23, 7.291], [6.358, 0.833, 6.438], [7.048, 9.835, 13.008], [8.28, 4.0, 5.608], [10.03, 7.358, 5.895], [0.396, 3.266, 5.51], [7.738, 0.859, 7.337], [6.182, 4.628, 10.034], [0.888, 8.255, 5.769], [6.811, 3.658, 6.2], [8.814, 6.384, 10.87], [4.705, 5.684, 18.031], [4.859, 0.7, 7.154], [10.351, 4.167, 9.111], [4.59, 6.52, 14.737], [7.32, 6.22, 11.452], [3.263, 0.778, 7.588], [5.851, 3.389, 9.114], [3.135, 4.731, 10.663], [3.914, 7.117, 8.634], [10.159, 9.804, 7.472], [6.967, 1.954, 11.661], [6.037, 6.415, 6.649], [4.265, 3.652, 8.615], [4.38, 9.19, 15.815], [6.291, 2.167, 10.151], [1.446, 3.86, 9.0], [3.274, 5.592, 12.011], [0.844, 1.93, 6.315], [7.196, 6.24, 7.808], [6.655, 10.052, 5.457], [10.175, 5.834, 5.328], [2.822, 9.856, 11.34], [9.756, 5.347, 10.065], [2.39, 1.992, 6.878], [2.638, 7.096, 11.751], [2.436, 0.847, 10.802], [7.415, 8.677, 5.851], [5.934, 0.669, 16.543], [9.684, 2.909, 9.812], [3.011, 0.974, 9.243], [9.21, 0.554, 7.984], [8.287, 7.394, 8.226], [9.749, 1.521, 10.579], [6.299, 2.237, 5.593], [8.869, 8.301, 5.207], [2.318, 8.401, 10.78], [10.222, 1.77, 7.514], [7.592, 10.104, 14.555], [3.097, 1.894, 11.906], [5.838, 5.936, 10.874], [7.6, 8.695, 7.494], [9.133, 0.396, 9.577], [2.43, 9.941, 7.118], [4.464, 0.361, 15.909], [6.287, 2.698, 20.042], [9.477, 8.048, 19.669], [4.651, 3.706, 14.514], [6.254, 9.076, 23.782], [6.056, 4.04, 18.486], [2.647, 6.889, 16.562], [2.756, 9.078, 23.784], [0.963, 8.063, 18.248], [9.748, 5.428, 20.091], [8.598, 6.34, 16.018], [9.165, 8.565, 16.862], [4.501, 6.673, 21.779], [0.953, 5.31, 18.194], [0.689, 2.499, 17.794], [4.499, 2.675, 23.356], [9.753, 6.637, 23.741], [1.003, 9.398, 21.97], [2.753, 3.824, 23.793], [4.475, 2.834, 18.336], [6.25, 1.382, 23.726], [1.455, 9.553, 15.713], [2.753, 0.013, 22.25], [0.995, 1.427, 21.771], [6.255, 0.013, 22.254], [4.499, 1.422, 21.77], [0.87, 10.458, 18.105], [9.754, 0.017, 22.256], [9.754, 9.08, 23.788], [8.195, 5.791, 17.962], [4.504, 9.396, 21.965], [8.003, 1.426, 21.774], [4.505, 7.929, 23.36], [4.69, 1.396, 19.682], [7.97, 1.549, 19.621], [1.0, 2.675, 23.361], [0.832, 1.376, 19.592], [6.248, 3.824, 23.783], [0.904, 6.664, 19.669], [7.857, 6.826, 19.696], [9.71, 4.097, 18.351], [8.006, 7.929, 23.361], [6.285, 5.394, 20.108], [6.251, 5.264, 22.26], [2.752, 5.264, 22.266], [4.575, 6.904, 19.631], [9.845, 0.442, 15.741], [1.004, 7.931, 23.366], [9.751, 1.384, 23.731], [3.637, 8.483, 18.935], [2.756, 0.754, 20.069], [6.035, 4.296, 16.394], [9.753, 5.267, 22.267], [8.006, 6.675, 21.778], [4.121, 5.229, 16.116], [9.751, 0.151, 20.098], [6.276, 0.226, 20.068], [8.004, 4.149, 21.973], [8.007, 9.398, 21.968], [2.729, 5.929, 20.169], [2.753, 6.636, 23.737], [6.315, 7.923, 19.493], [2.749, 1.382, 23.721], [1.002, 4.15, 21.978], [6.256, 6.633, 23.731], [2.627, 8.796, 17.301], [1.719, 2.131, 14.62], [4.498, 4.146, 21.968], [8.001, 2.678, 23.36], [9.75, 3.826, 23.793], [1.137, 1.164, 16.328], [9.915, 4.712, 16.344], [0.999, 6.678, 21.783], [8.236, 9.373, 12.02], [5.927, 8.678, 13.205], [6.68, 3.696, 14.605], [6.654, 3.146, 12.729], [7.785, 5.163, 14.542], [2.682, 4.527, 13.091], [10.449, 7.045, 15.399], [0.023, 9.201, 13.492], [4.192, 1.158, 14.524], [3.181, 0.546, 16.938], [1.117, 5.684, 16.363], [7.906, 3.1, 18.165], [0.722, 8.606, 10.64], [9.909, 8.665, 11.932], [7.711, 2.313, 15.313], [2.3, 4.442, 15.886], [6.962, 7.496, 15.754], [8.367, 0.341, 17.942], [10.316, 9.055, 15.282], [9.762, 2.693, 19.881], [9.786, 9.351, 18.401], [9.655, 6.893, 12.145], [5.541, 8.0, 14.848], [3.192, 2.674, 13.661], [7.784, 0.647, 16.081]]}, "structure_after_r2SCAN": {"cell_angstrom": [10.5, 10.5, 29.0], "elements": "Si O O Si O O Si O O O O O O O O O O O Si Si O Si O O O O Si Si O O Si O O Si Si O Si O Si Si O O O O Si Si O O O O O O O Si Si O O O Si Si Si O O Si O O O Si O O O Si O O O O Hf O O O O Hf O O O O Hf O O O O O O Hf O Hf O O Hf O O O O Hf Hf Hf Hf Hf O Hf Hf Hf Hf O Hf Hf Hf O Hf O O O O Hf O Hf O O O O O O O O O O Hf O O Hf O Hf O O O O Ta O O O O O O O Ti O O Ti O O O O Ti O Ti O Ti Ta Ti", "tags": "0010011010001101100100001001101110110010011110000110110111001001011101011112112111121122221212222122122211212111212211221112211122121222112221121111111111111111111111111", "positions_angstrom": [[9.808, 4.388, 6.003], [6.827, 3.411, 7.796], [8.587, 7.613, 9.77], [0.954, 9.727, 6.45], [6.502, 7.398, 5.454], [5.072, 6.911, 9.808], [2.945, 4.481, 9.117], [2.878, 5.903, 8.358], [6.336, 0.69, 12.343], [0.759, 0.532, 5.464], [5.803, 4.938, 6.006], [9.678, 7.114, 7.458], [4.922, 5.825, 12.162], [0.723, 1.156, 10.912], [9.866, 4.404, 7.617], [3.05, 8.328, 9.249], [8.545, 1.835, 11.704], [4.779, 7.23, 7.291], [6.358, 0.833, 6.438], [7.132, 9.903, 12.914], [8.28, 4.0, 5.608], [10.03, 7.358, 5.895], [0.396, 3.266, 5.51], [7.738, 0.859, 7.337], [6.192, 4.633, 10.022], [0.888, 8.255, 5.769], [6.811, 3.658, 6.2], [8.86, 6.417, 10.87], [4.424, 6.178, 17.824], [4.859, 0.7, 7.154], [10.364, 4.197, 9.112], [4.32, 6.732, 14.556], [7.36, 6.217, 11.419], [3.263, 0.778, 7.588], [5.844, 3.397, 9.104], [3.199, 4.827, 10.641], [3.914, 7.117, 8.634], [10.159, 9.804, 7.472], [6.9, 2.031, 11.648], [6.037, 6.415, 6.649], [4.265, 3.652, 8.615], [4.034, 9.427, 15.514], [6.25, 2.166, 10.128], [1.457, 3.861, 9.041], [3.297, 5.739, 11.96], [0.844, 1.93, 6.315], [7.196, 6.24, 7.808], [6.655, 10.052, 5.457], [10.175, 5.834, 5.328], [2.78, 9.953, 11.31], [9.826, 5.39, 10.079], [2.39, 1.992, 6.878], [2.682, 7.234, 11.701], [2.367, 0.925, 10.742], [7.415, 8.677, 5.851], [5.806, 0.67, 16.193], [9.639, 2.959, 9.782], [2.982, 1.002, 9.213], [9.21, 0.554, 7.984], [8.287, 7.394, 8.226], [9.682, 1.586, 10.568], [6.299, 2.237, 5.593], [8.869, 8.301, 5.207], [2.329, 8.501, 10.707], [10.222, 1.77, 7.514], [7.902, 10.169, 14.358], [3.005, 2.067, 11.734], [5.871, 5.951, 10.851], [7.6, 8.695, 7.494], [9.096, 0.435, 9.579], [2.43, 9.941, 7.118], [4.278, 0.572, 15.647], [5.999, 3.308, 19.878], [9.228, 8.595, 19.518], [4.425, 3.88, 14.535], [5.995, 9.689, 23.595], [5.854, 4.616, 18.298], [2.314, 7.293, 16.283], [2.497, 9.692, 23.597], [0.665, 8.632, 18.057], [9.508, 6.0, 19.919], [8.205, 6.541, 15.757], [8.815, 9.427, 16.717], [4.241, 7.286, 21.593], [0.645, 5.9, 17.971], [0.5, 3.053, 17.654], [4.24, 3.288, 23.169], [9.493, 7.25, 23.554], [0.743, 10.011, 21.784], [2.493, 4.437, 23.607], [4.298, 3.356, 18.026], [5.991, 1.996, 23.54], [1.032, 10.045, 15.611], [2.494, 0.626, 22.064], [0.736, 2.041, 21.584], [5.995, 0.627, 22.067], [4.239, 2.036, 21.583], [0.629, 11.047, 17.968], [9.494, 0.63, 22.07], [9.495, 9.694, 23.602], [7.94, 6.274, 17.802], [4.244, 10.009, 21.778], [7.744, 2.039, 21.588], [4.245, 8.542, 23.174], [4.437, 1.991, 19.479], [7.703, 2.16, 19.474], [0.741, 3.288, 23.174], [0.594, 1.962, 19.424], [5.988, 4.437, 23.597], [0.643, 7.227, 19.471], [7.596, 7.393, 19.488], [9.478, 4.627, 18.214], [7.746, 8.543, 23.174], [6.026, 5.981, 19.921], [5.992, 5.877, 22.073], [2.492, 5.878, 22.079], [4.315, 7.441, 19.41], [9.626, 1.095, 15.524], [0.744, 8.544, 23.179], [9.491, 1.998, 23.544], [3.323, 8.94, 18.652], [2.516, 1.353, 19.885], [5.894, 4.832, 16.204], [9.493, 5.88, 22.08], [7.747, 7.288, 21.592], [3.825, 5.518, 15.983], [9.502, 0.727, 19.926], [6.01, 0.828, 19.867], [7.744, 4.762, 21.787], [7.747, 10.011, 21.782], [2.464, 6.469, 19.974], [2.494, 7.249, 23.55], [6.05, 8.472, 19.242], [2.489, 1.995, 23.535], [0.742, 4.764, 21.792], [5.996, 7.247, 23.544], [2.344, 9.194, 16.975], [1.572, 2.428, 14.415], [4.239, 4.76, 21.782], [7.742, 3.291, 23.174], [9.491, 4.439, 23.606], [0.905, 1.647, 16.187], [9.632, 5.083, 16.162], [0.739, 7.291, 21.596], [8.2, 9.42, 11.813], [5.973, 8.794, 13.154], [6.428, 3.917, 14.478], [6.456, 3.246, 12.643], [7.552, 5.377, 14.259], [2.593, 4.738, 13.015], [9.92, 7.546, 15.324], [-0.03, 9.456, 13.3], [4.064, 1.362, 14.259], [3.018, 0.884, 16.666], [0.794, 6.12, 16.125], [7.67, 3.664, 18.035], [0.739, 8.645, 10.504], [9.91, 8.769, 11.787], [7.386, 2.557, 15.271], [1.953, 4.826, 15.749], [6.636, 7.812, 15.754], [8.118, 0.985, 17.825], [9.865, 9.584, 15.035], [9.517, 3.268, 19.742], [9.593, 9.926, 18.292], [9.683, 7.0, 12.125], [5.28, 8.211, 14.712], [3.062, 2.866, 13.48], [7.681, 0.858, 16.021]]}, "run_times": ["melt and quench of 2 cells with the learned potential PET-MAD, 64 runs (169 atoms): 2,321 to 8,262 s each on 4 vCPUs (AMD EPYC, Intel Xeon).", "r²SCAN relaxation, 128 runs (169 atoms): 108 to 1,834 s each on 16 vCPUs (AMD EPYC, Intel Xeon).", "HSE06 single point, 4 runs (169 atoms): 456 to 996 s each on 16 vCPUs (AMD EPYC, Intel Xeon)."]}